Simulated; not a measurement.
{"series": "Core levels after adsorption of H2 on Ru(0001)", "what_changes": "how the surface is ended", "about": "These values are gathered from the members' own records, and the series may have further members that aren't given here. A pair of members is compared in the methods that have both. The methods disagree on it if two put it in opposite orders, each by more than any stated margin, and it's otherwise too close to tell if one is within that margin. Signs are counted likewise. A percentage is null where the mean size is within the margin. Agreement between methods doesn't show that they're right.", "quantities": [{"quantity": "shift from the substrate's own line, of a surface atom that the species has changed, in eV", "methods_and_checks": ["Plane-wave PAW DFT in VASP 6.6.1, as the difference of total energies with and without a core hole, corrected on a surface for the hole's periodic images. Each functional takes the same structure, which r²SCAN+rVV10 in our DFT code relaxed, mostly from a learned potential's proposal. Each element's binding energies are tied to one measured line, so the functionals' agreement on their size shows little, and it's their changes between members that test them. The runs have a frozen core, and on our test molecules r²SCAN's 2p shifts of Al, Si, P and S were on average 6 to 7% larger than all-electron PySCF's, by up to 0.6 eV, and some metals' were off by as large a share or more. A small shift whose initial- and final-state parts nearly cancel can be off by a larger one. A member with unlike atoms of an element gives the sort that its note names. Unless the quantity names an element, that atom can be of another element from one member to the next, as the one that binds comes first. Outside metals each face has its own zero, its vacuum level, so a change of binding energy between faces includes that of their potentials, and spectra wouldn't show it as it stands. Members can differ in their site and coverage, and their own records have the known errors."], "members": [{"member": "bare Ru(0001)", "note": "3d5/2 of surface Ru bonded to 2 H and 9 Ru; its own record has a doubt", "r²SCAN": -0.2, "RPBE": -0.2, "PBEsol": -0.21}, {"member": "Ru(0001), with a quarter layer of O in hcp hollows (2×2)", "note": "3d5/2 of surface Ru bonded to 2 H and 9 Ru; its own record has a doubt", "r²SCAN": -0.33, "RPBE": -0.3, "PBEsol": -0.3}], "agreement": {"margin": 0.1, "all methods": {"on_each_member's_sign": {"agree": 2, "disagree": 0}, "on_each_pair's_order": {"agree": 0, "disagree": 0, "too_close_to_tell": 1}}, "RPBE against r²SCAN": {"on_each_member's_sign": {"agree": 2, "disagree": 0}, "on_each_pair's_order": {"agree": 0, "disagree": 0, "too_close_to_tell": 1}, "mean_difference": 0.015, "mean_absolute_difference_as_percent_of_the_mean_size": 5.7, "mean_absolute_difference_in_changes_between_members_as_percent_of_their_mean_size": 23.1}, "PBEsol against r²SCAN": {"on_each_member's_sign": {"agree": 2, "disagree": 0}, "on_each_pair's_order": {"agree": 0, "disagree": 0, "too_close_to_tell": 1}, "mean_difference": 0.01, "mean_absolute_difference_as_percent_of_the_mean_size": 7.5, "mean_absolute_difference_in_changes_between_members_as_percent_of_their_mean_size": 30.8}}}]}